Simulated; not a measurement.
{"formula": "Rb2ZnNiF6", "space_group": "Fm-3m", "property": "Bader charges", "method": {"name": "r²SCAN+U (U = 2.4 eV on Ni), with Bader's analysis of the density", "program": "our DFT code", "known_error": "In our tests on over 100 crystals, our DFT code's and VASP's mean charges of an element differed by 0.01 e in the median, and by about 0.3 e at most, in perchlorates, where our DFT code's match a calculation with all the electrons."}, "notes": ["A Bader charge is not an oxidation state: in a salt it's usually smaller, and in an alloy it also counts how the atoms share the space.", "Our own script averages the atoms' charges, and gives any maximum of the density on a bond between two like atoms of a non-metal or metalloid to those atoms.", "The remaining notes are on the crystal's structure and ground state.", "In our tests on five chlorides and bromides, the gap in r²SCAN with a U was up to 1.5 eV too narrow. We have tested no fluoride, whose gap may be several eV too narrow.", "r²SCAN+U can choose the wrong magnetic order, or give one to a crystal that really has none."], "caution": "The crystal's structure or ground state is in some doubt; see the notes after the results.", "values": {"mean_charges_e": {"Rb": 0.9, "Zn": 1.52, "Ni": 1.49, "F": -0.8}, "mean_basin_volumes_Å3": {"Rb": 21.2, "Zn": 8.5, "Ni": 8.8, "F": 12.9}}, "structure": {"cell": {"a": 8.18}, "sites": [["Rb", "8c", 0.25, 0.25, 0.25], ["Zn", "4a", 0, 0, 0], ["Ni", "4b", 0.5, 0.5, 0.5], ["F", "24e", 0.251, 0, 0]], "relaxed_in": "r²SCAN+U (U = 2.4 eV on Ni)", "starting_structure": "a calculated one from the Alexandria database"}, "ground_state": {"method": "r²SCAN+U", "program": "our DFT code", "energy_above_hull_meV_per_atom": 2, "magnetic_order": "antiferromagnetic"}, "notes_on_the_results": {"notes": ["The remaining notes are on the crystal's structure and ground state.", "In rougher runs, whose k-points may differ, another magnetic order lies only 0.9 meV per Ni above the one that is given, and has a gap in r²SCAN+U that is about 0.4 eV wider."]}, "run_times": {"this_property": ["Our DFT code, r²SCAN+U single point with Bader charges (20 atoms, 216 k-points, spin-polarised): 46 s on 16 vCPUs (Intel Xeon)."]}}